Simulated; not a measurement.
{"material": "amorphous SiO₂/largely crystalline HfO₂ with an oxide layer of 75% Pb and 25% Sc", "family": "dipole layers between amorphous silica and largely crystalline hafnia", "design": {"dopant": "Sc", "codopant": "Pb", "share": 75}, "added_cations_1e14_per_cm2": {"Pb": 5.44, "Sc": 1.81}, "method": "Learned potentials made this structure. NEP89 quenched the two films, and PET-MAD relaxed them, and then, with every mass set to 25 u, melted the middle of the stack at 5000 K, held it at 3200 K for 4.5 ps, cooled it to 1400 K in 9 ps and then to 100 K, and relaxed it. r²SCAN at 500 eV (PAW, Γ point, dipole correction) then relaxed it for up to 12 steps, towards 0.12 eV/Å. Atoms tagged 0 stayed where the potentials put them, and those tagged 2 moved as one body. The undoped stacks' and crystalline oxides' values were calculated beforehand in the DFT code, with the same PAW files. A threshold shift is the vacuum step of a blank, which is the same stack with a layer of HfO₂, less this stack's.", "check_against_measurements": "This method missed its check: for six elements, differences between mean shifts were 0.32 V off, where 0.25 was allowed and predicting no change gives 0.44. That supports a large change's direction, and not its size. The other quantities are unchecked. No measured shift was compared for Pb. Measured with Sc alone, in other stacks: −0.05 V for a whole film of its oxide, with fixed charge taken out (Adachi et al., ECS Transactions 11(4), 157, 2007).", "limits": "There is no silicon channel, gate metal or fixed charge, and the layer was put at the interface by hand. The potentials have no explicit long-range electrostatics. PET-MAD's energies favour large dipoles more than r²SCAN's do, so it probably exaggerates differences between layers. The slab's free faces can set its gap. The melt's height is fixed by an assumed volume for each oxide, which the added thickness mostly repeats.", "note": "This is one small glass. Its step scatters from glass to glass by 0.6 to 1.2 V, depending on the layer, so only the mean of many is a prediction. A state's shares are as the DFT code divides it among the atoms, and another division would give other shares.", "zero_of_the_shifts": "The blank only adds HfO₂ to HfO₂, which should shift nothing, yet its vacuum step lies 0.26 ± 0.05 V from that of the stack with no layer, for an unknown cause. So the zero of these shifts is unsure by about that much, and those from the blank were mostly more negative than the measured ones.", "threshold_shift_of_all_cells_V": {"mean": -0.781, "standard_error": 0.069, "cells": 127, "mean_from_the_stack_with_no_layer": -0.507}, "r2SCAN": {"vacuum_step_hafnia_less_silica_eV": -1.148, "slab_gap_eV": 4.022, "highest_filled_state_shares": {"O": 0.87, "Si": 0.0, "Hf": 0.03, "Pb": 0.09, "Sc": 0.0}, "lowest_empty_state_shares": {"O": 0.41, "Si": 0.01, "Hf": 0.11, "Pb": 0.47, "Sc": 0.0}, "threshold_shift_V": 0.374, "largest_force_left_eV_per_angstrom": 0.058, "dopants": {"Pb": {"effective_coordination_number": 3.94, "oxygen_bond_angstrom": 2.412, "share_of_its_oxygens_on_Si": 0.45, "share_of_its_oxygens_on_Hf": 0.6}, "Sc": {"effective_coordination_number": 5.14, "oxygen_bond_angstrom": 2.081, "share_of_its_oxygens_on_Si": 0.09, "share_of_its_oxygens_on_Hf": 1.0}}, "Si_O_Si_bridges": 41, "oxygens_on_one_Si": 14, "O_O_bonds": 0}, "structure_from_the_learned_potentials": {"cell_angstrom": [10.5, 10.5, 29.0], "elements": "O O O O O O Si O O O O Si O Si O O O O O O Si Si O O O Si O O Si Si O O Si O O O Si Si O O O Si O Si O Si O O O O O Si Si Si O O Si Si O Si O Si O Si O O O Si O O O Si O O O Hf O O O Hf Hf Hf O O O Hf Hf O O O O O O O O O O O Hf O O Hf O Hf O Hf O O Hf Hf O O Hf O O Hf Hf Hf O O O O O Hf Hf Hf O O O O O O Hf O O O Hf Hf O O Hf Hf O O Pb Pb Pb O O Pb O Sc O O Pb O Pb O Sc O O", "tags": "10001101011011010100010001101011110100110100101110011000110110110010001012112222121121221212222111111221211221212112211222212111121221121112221211111111111111111", "positions_angstrom": [[0.754, 1.018, 12.793], [0.661, 9.747, 8.007], [6.392, 0.08, 5.742], [7.056, 6.276, 7.631], [9.213, 0.394, 11.33], [6.618, 4.301, 9.496], [3.548, 4.322, 8.253], [1.098, 3.796, 13.481], [1.014, 5.761, 5.384], [0.203, 8.95, 12.541], [4.923, 8.299, 9.808], [2.032, 4.522, 5.683], [6.086, 2.272, 13.946], [6.42, 8.995, 9.725], [0.21, 8.219, 5.888], [8.604, 1.766, 9.17], [8.786, 9.761, 6.731], [3.7, 5.687, 9.228], [6.623, 9.384, 8.156], [3.448, 2.837, 8.901], [7.683, 5.137, 8.562], [3.634, 7.257, 9.871], [4.848, 4.446, 7.284], [6.923, 8.059, 5.806], [3.56, 4.6, 5.031], [10.409, 6.022, 9.401], [5.248, 3.647, 11.803], [0.083, 6.417, 7.795], [1.834, 9.66, 9.12], [8.781, 2.547, 7.756], [7.28, 7.855, 10.535], [4.9, 4.654, 14.298], [0.613, 5.148, 14.286], [9.199, 2.796, 17.709], [0.452, 0.403, 5.628], [1.196, 10.19, 10.509], [10.4, 6.648, 6.185], [6.131, 1.59, 6.309], [0.843, 4.808, 9.846], [8.826, 7.164, 12.544], [1.228, 3.154, 5.234], [7.757, 3.498, 17.408], [7.602, 1.926, 6.868], [0.953, 1.858, 6.195], [0.146, 7.184, 10.581], [5.069, 4.354, 5.677], [8.801, 5.742, 9.56], [3.316, 6.944, 11.427], [7.516, 2.518, 11.314], [2.431, 1.623, 6.804], [10.278, 2.245, 7.249], [0.208, 10.392, 11.778], [8.001, 1.131, 10.536], [3.51, 1.493, 7.996], [5.62, 2.829, 5.357], [5.017, 1.381, 7.462], [7.354, 6.926, 11.914], [6.681, 3.931, 11.09], [8.871, 6.285, 5.699], [4.954, 3.315, 13.408], [2.455, 8.148, 9.16], [7.275, 6.494, 6.04], [7.291, 5.263, 11.792], [10.377, 7.396, 12.18], [2.263, 4.556, 7.295], [8.531, 4.134, 7.624], [6.805, 10.484, 10.403], [10.399, 9.663, 6.561], [6.222, 5.468, 5.285], [3.064, 0.186, 8.806], [1.554, 5.252, 15.657], [7.186, 9.444, 6.621], [6.499, 2.433, 17.729], [4.082, 10.277, 23.957], [7.956, 0.746, 15.736], [9.523, 9.184, 20.087], [9.319, 2.63, 21.955], [7.578, 7.837, 23.911], [7.584, 10.28, 23.96], [5.83, 3.878, 23.539], [5.763, 2.058, 19.655], [7.581, 1.22, 22.434], [0.583, 1.214, 20.425], [7.627, 1.828, 20.329], [4.08, 2.584, 23.907], [0.745, 4.017, 17.436], [4.085, 6.464, 22.434], [9.332, 0.1, 22.146], [2.379, 0.073, 14.972], [4.079, 5.028, 23.965], [1.058, 9.194, 19.85], [2.325, 2.624, 21.954], [0.585, 5.024, 23.969], [9.326, 7.878, 21.954], [5.834, 0.101, 22.142], [7.512, 4.755, 18.379], [9.972, 5.478, 17.524], [5.956, 7.79, 18.65], [1.842, 1.883, 14.187], [7.586, 9.45, 20.431], [1.943, 2.519, 18.589], [5.834, 9.129, 23.532], [5.827, 2.628, 21.951], [2.773, 3.671, 19.854], [7.58, 5.029, 23.969], [9.523, 2.184, 19.728], [5.026, 5.67, 17.22], [0.575, 2.582, 23.91], [9.328, 3.879, 23.544], [5.659, 9.03, 20.12], [5.833, 5.348, 22.15], [2.304, 5.054, 18.372], [7.581, 6.468, 22.439], [4.085, 6.488, 20.274], [7.436, 3.641, 15.824], [2.335, 9.126, 23.532], [0.585, 6.462, 22.437], [6.277, 1.551, 15.791], [3.884, 1.594, 20.318], [2.341, 7.873, 21.947], [7.574, 2.586, 23.912], [4.088, 7.835, 23.905], [9.333, 5.352, 22.157], [2.355, 7.65, 19.696], [4.081, 1.215, 22.432], [9.373, 5.884, 19.348], [7.514, 6.202, 20.336], [5.091, 10.497, 16.139], [3.732, 7.746, 15.253], [0.59, 7.832, 23.904], [3.639, 9.267, 20.023], [2.333, 5.346, 22.147], [9.332, 9.131, 23.537], [5.772, 0.188, 18.944], [9.188, 7.835, 18.75], [0.583, 10.273, 23.963], [5.761, 5.819, 19.12], [3.376, 9.513, 16.328], [4.765, 3.914, 19.506], [2.33, 0.098, 22.143], [0.58, 1.214, 22.437], [2.331, 3.878, 23.54], [2.76, 7.836, 17.704], [5.834, 7.877, 21.947], [4.217, 8.373, 13.04], [0.16, 0.28, 16.659], [2.339, 4.677, 11.474], [0.619, 6.567, 20.311], [0.789, 2.441, 15.881], [8.933, 2.919, 14.134], [10.438, 3.989, 19.607], [2.304, 0.333, 19.582], [0.796, 6.385, 13.139], [9.366, 0.258, 18.73], [6.438, 5.877, 15.289], [3.558, 2.499, 13.489], [7.494, 9.5, 17.588], [9.56, 4.966, 14.633], [3.193, 6.232, 16.608], [6.205, 7.344, 12.959], [2.223, 10.496, 17.644]]}, "structure_after_r2SCAN": {"cell_angstrom": [10.5, 10.5, 29.0], "elements": "O O O O O O Si O O O O Si O Si O O O O O O Si Si O O O Si O O Si Si O O Si O O O Si Si O O O Si O Si O Si O O O O O Si Si Si O O Si Si O Si O Si O Si O O O Si O O O Si O O O Hf O O O Hf Hf Hf O O O Hf Hf O O O O O O O O O O O Hf O O Hf O Hf O Hf O O Hf Hf O O Hf O O Hf Hf Hf O O O O O Hf Hf Hf O O O O O O Hf O O O Hf Hf O O Hf Hf O O Pb Pb Pb O O Pb O Sc O O Pb O Pb O Sc O O", "tags": "10001101011011010100010001101011110100110100101110011000110110110010001012112222121121221212222111111221211221212112211222212111121221121112221211111111111111111", "positions_angstrom": [[0.572, 1.088, 12.643], [0.661, 9.747, 8.007], [6.392, 0.08, 5.742], [7.056, 6.276, 7.631], [9.092, 0.317, 11.23], [6.584, 4.302, 9.432], [3.548, 4.322, 8.253], [0.956, 3.835, 13.253], [1.014, 5.761, 5.384], [0.092, 8.978, 12.486], [4.882, 8.311, 9.778], [2.032, 4.522, 5.683], [5.924, 2.306, 13.715], [6.367, 9.009, 9.704], [0.21, 8.219, 5.888], [8.576, 1.77, 9.16], [8.786, 9.761, 6.731], [3.691, 5.704, 9.198], [6.623, 9.384, 8.156], [3.448, 2.837, 8.901], [7.683, 5.137, 8.562], [3.599, 7.265, 9.837], [4.848, 4.446, 7.284], [6.923, 8.059, 5.806], [3.56, 4.6, 5.031], [10.38, 6.035, 9.386], [5.123, 3.682, 11.621], [0.083, 6.417, 7.795], [1.83, 9.662, 9.107], [8.781, 2.547, 7.756], [7.252, 7.859, 10.453], [4.732, 4.71, 14.093], [0.484, 5.167, 14.082], [9.021, 2.994, 17.398], [0.452, 0.403, 5.628], [1.158, 10.181, 10.48], [10.4, 6.648, 6.185], [6.131, 1.59, 6.309], [0.801, 4.826, 9.844], [8.746, 7.16, 12.462], [1.228, 3.154, 5.234], [7.574, 3.678, 17.09], [7.602, 1.926, 6.868], [0.953, 1.858, 6.195], [0.084, 7.255, 10.495], [5.069, 4.354, 5.677], [8.779, 5.736, 9.573], [3.258, 6.993, 11.387], [7.424, 2.519, 11.256], [2.431, 1.623, 6.804], [10.278, 2.245, 7.249], [0.098, 10.394, 11.686], [7.905, 1.13, 10.488], [3.51, 1.493, 7.996], [5.62, 2.829, 5.357], [5.017, 1.381, 7.462], [7.278, 6.932, 11.828], [6.6, 3.936, 11.015], [8.871, 6.285, 5.699], [4.801, 3.367, 13.22], [2.431, 8.149, 9.112], [7.275, 6.494, 6.04], [7.195, 5.262, 11.747], [10.286, 7.436, 12.087], [2.263, 4.556, 7.295], [8.531, 4.134, 7.624], [6.685, 10.511, 10.372], [10.399, 9.663, 6.561], [6.222, 5.468, 5.285], [3.064, 0.186, 8.806], [1.451, 5.273, 15.42], [7.186, 9.444, 6.621], [6.326, 2.625, 17.448], [3.894, 10.506, 23.631], [7.815, 0.888, 15.481], [9.332, 9.353, 19.766], [9.131, 2.86, 21.63], [7.391, 8.066, 23.586], [7.397, 10.509, 23.634], [5.642, 4.107, 23.214], [5.579, 2.256, 19.347], [7.393, 1.449, 22.109], [0.409, 1.442, 20.106], [7.441, 2.027, 20.012], [3.892, 2.813, 23.581], [0.57, 4.165, 17.134], [3.897, 6.693, 22.108], [9.144, 0.329, 21.82], [2.285, 0.128, 14.68], [3.891, 5.256, 23.639], [0.865, 9.403, 19.531], [2.137, 2.853, 21.628], [0.397, 5.253, 23.643], [9.139, 8.107, 21.628], [5.646, 0.33, 21.816], [7.35, 4.956, 18.043], [9.848, 5.677, 17.222], [5.75, 7.984, 18.332], [1.696, 1.934, 13.996], [7.397, 9.66, 20.082], [1.774, 2.693, 18.268], [5.646, 9.358, 23.206], [5.64, 2.857, 21.626], [2.592, 3.837, 19.547], [7.392, 5.258, 23.643], [9.332, 2.369, 19.405], [4.868, 5.822, 16.943], [0.387, 2.811, 23.584], [9.141, 4.108, 23.218], [5.456, 9.238, 19.793], [5.645, 5.578, 21.824], [2.14, 5.22, 18.084], [7.394, 6.696, 22.114], [3.905, 6.712, 19.96], [7.249, 3.763, 15.51], [2.148, 9.355, 23.206], [0.398, 6.69, 22.111], [6.123, 1.648, 15.565], [3.684, 1.812, 20.0], [2.153, 8.102, 21.622], [7.386, 2.815, 23.586], [3.901, 8.064, 23.579], [9.145, 5.581, 21.831], [2.164, 7.852, 19.387], [3.894, 1.444, 22.106], [9.199, 6.057, 19.02], [7.333, 6.394, 20.014], [4.977, 10.554, 15.892], [3.6, 7.847, 14.996], [0.402, 8.061, 23.578], [3.444, 9.484, 19.698], [2.145, 5.575, 21.821], [9.145, 9.36, 23.211], [5.567, 0.392, 18.634], [8.992, 8.017, 18.418], [0.395, 10.502, 23.637], [5.584, 5.998, 18.83], [3.239, 9.612, 16.076], [4.59, 4.116, 19.202], [2.142, 0.327, 21.817], [0.393, 1.443, 22.111], [2.143, 4.107, 23.214], [2.576, 7.979, 17.402], [5.646, 8.106, 21.622], [4.15, 8.517, 12.867], [-0.051, 0.325, 16.389], [2.319, 4.71, 11.437], [0.422, 6.784, 19.988], [0.614, 2.489, 15.644], [8.802, 2.936, 13.909], [10.269, 4.177, 19.298], [2.11, 0.536, 19.264], [0.71, 6.429, 13.01], [9.216, 0.45, 18.419], [6.281, 5.985, 15.031], [3.396, 2.574, 13.28], [7.299, 9.548, 17.264], [9.457, 4.969, 14.488], [3.035, 6.341, 16.351], [6.107, 7.391, 12.826], [2.05, 10.64, 17.333]]}, "run_times": ["melt and quench of 2 cells with the learned potential PET-MAD, 64 runs (161 atoms): 2,574 to 8,389 s each on 4 vCPUs (AMD EPYC, Intel Xeon).", "r²SCAN relaxation, 128 runs (161 atoms): 114 to 1,259 s each on 16 vCPUs (AMD EPYC, Intel Xeon).", "HSE06 single point, 4 runs (161 atoms): 429 to 962 s each on 16 vCPUs (AMD EPYC, Intel Xeon)."]}